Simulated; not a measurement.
{"formula": "C4H6S4", "space_group": "P2_1/c", "property": "relaxed structure and formation energy", "method": {"name": "r²SCAN+rVV10", "program": "dft", "known_error": "On molecular and organic crystals with hydrogen in our tests, none with a Hubbard U, it put 14 formation energies 0.1 eV per atom below their measured enthalpies, and made volumes 5% too small, on average. Its competing phases and elements may have used any of our builds. Put on one zero, their energies agreed within 0.13 meV per atom in nine of ten, but about one magnetic run in fifty ended in another state."}, "notes": ["A learned potential took the relaxation's first steps, and DFT finished it. No distortion of lower symmetry was looked for, except any that an order of spins or orbitals brings, so the crystal may be unstable against one.", "The hull is built from a list of measured and predicted phases of these elements, in the same method. Most of those were relaxed by a learned potential and then loosely by DFT, which in a few left the potential's cell as it was.", "The formation energy leaves out zero-point energy, which matters with so much hydrogen.", "The cohesive energy is relative to free atoms, and not to free molecules.", "An organic compound can lie far above the hull and still keep, since its bonds change only over high barriers.", "A label such as C1 counts that element's sites, in the structure's order.", "The formation energy is relative to graphite, H₂ molecules and orthorhombic S₈.", "Our list of phases has no other structure of this formula, so none was compared."], "caution": "Some of these results are doubtful; see the notes after them.", "values": {"formation_energy_eV_per_atom": 0.014, "energy_above_hull_meV_per_atom": 152, "cohesive_energy_eV_per_atom": 4.07, "band_gap_eV": 1.06, "gap_is_direct": false, "least_direct_gap_eV": 1.14, "density_g_per_cm3": 1.73, "volume_Å3_per_atom": 12.5, "magnetic_order": "none", "dimensions_of_bonding": 0, "is_polar": false, "nearest_neighbours_Å": {"C–H": 1.09, "C–C": 1.5, "C–S": 1.65}, "neighbours": {"C1": "3 H at 1.09 Å and 1 S at 1.79 Å", "C2": "1 C at 1.50 Å and 2 S at 1.65 and 1.72 Å", "H1, H2 and H3": "1 C at 1.09 Å", "S1": "2 C at 1.72 and 1.79 Å (102° apart)", "S2": "1 C at 1.65 Å"}, "lowest_mixture_of_other_formulas": [{"formula": "CH4", "space_group": "I-43m", "share_of_atoms": 0.536, "formation_energy_eV_per_atom": -0.258, "structure_is_from": "the Materials Project"}, {"formula": "S", "share_of_atoms": 0.286}, {"formula": "C", "share_of_atoms": 0.179}], "energy_above_that_mixture_meV_per_atom": 152}, "measured": ["Measured at 293 K: a = 3.986 Å, b = 11.753 Å, c = 8.154 Å and β = 99.20° (Sens and Müller, Acta Crystallographica C, 1993; COD 2001169). The relaxed volume is 7.2% smaller. In the measured cell, the relaxed fractional coordinates put every atom but H within 0.09 Å of its measured place, and every H within 0.25 Å. A measured place of H is often rough, above all where it was found with X-rays, which hardly see H and put it too near the atom that it is bonded to.", "Measured: volume 13.47 Å³/atom (293 K, diffraction)."], "structure": {"cell": {"a": 3.839, "b": 11.482, "c": 8.026, "beta": 98.48}, "sites": [["C", "4e", 0.0463, 0.1251, 0.1472], ["C", "4e", 0.419, 0.0061, 0.4096], ["H", "4e", 0.0979, 0.7058, 0.386], ["H", "4e", 0.1273, 0.5498, 0.3741], ["H", "4e", 0.2611, 0.1167, 0.073], ["S", "4e", 0.212, 0.1383, 0.3668], ["S", "4e", 0.4402, 0.5988, 0.7712]], "relaxed_in": "r²SCAN+rVV10", "before_relaxation": {"source": "a measured one from the Crystallography Open Database", "space_group": "P2_1/c", "cell": {"a": 3.986, "b": 11.753, "c": 8.154, "beta": 99.2}, "sites": [["C", "4e", 0.066, 0.1268, 0.1513], ["C", "4e", 0.42, 0.0065, 0.4096], ["H", "4e", 0.041, 0.698, 0.379], ["H", "4e", 0.094, 0.565, 0.369], ["H", "4e", 0.248, 0.114, 0.087], ["S", "4e", 0.2311, 0.1373, 0.3682], ["S", "4e", 0.4331, 0.5951, 0.7748]]}}, "notes_on_the_results": {"notes": ["Its volume ends 7% smaller than in the measured structure from which it began. The calculation leaves out thermal and zero-point expansion.", "The strongest bonds, judged by their lengths, form separate C₄H₆S₄ groups, and the shortest contact between those is H–H at 2.45 Å. Between atoms other than H it is C–S at 3.46 Å.", "No moments survive from a start with parallel spins.", "The band gap is indirect, from a point near k = (0.05, 0.05, 0.42) to the zone-boundary point k = (0.5, 0, 0). The least direct gap lies at the zone-boundary point k = (0.5, 0, 0). Here k is in the reciprocal axes of the conventional cell.", "In our tests on crystals of molecules, so narrow a gap in r²SCAN+rVV10 was typically 25 to 40% narrower than HSE06's, which may itself be too narrow."]}, "run_times": {"relaxation_and_ground_state": ["The learned potential PET-MAD, first guess at the structure, which DFT may not use (28 atoms): 20 s on 4 vCPUs (AMD EPYC).", "r²SCAN+rVV10 single point (28 atoms, 24 k-points, spin-polarised): 10 s on 16 vCPUs (AMD EPYC).", "r²SCAN+rVV10 relaxation, 2 runs (28 atoms): 10 s (120 k-points, 2 steps) and 14 s (24 k-points, 11 steps) on 16 vCPUs (AMD EPYC).", "r²SCAN+rVV10 single point with band energies, 4 runs (28 atoms, 24 k-points): from 6 s (bands at 17 k-points) to 12 s (bands at 99 k-points) on 16 vCPUs, summing to 32 s.", "Together these used 19 vCPU-minutes."]}}